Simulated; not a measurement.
{"series": "the passivants of one N vacancy (at N122, a vacancy of N) in a stack of Al₂SiO₅ on GaN(0001), by the passivant", "what_changes": "the passivant", "about": "These values are gathered from the members' own records, and the series may have further members that aren't given here. A pair of members is compared in the methods that have both. The methods disagree on it if two put it in opposite orders, each by more than any stated margin, and it's otherwise too close to tell if one is within that margin. Signs are counted likewise. A percentage is null where the mean size is within the margin. Agreement between methods doesn't show that they're right.", "quantities": [{"quantity": "the binding energy against the free atoms or radicals, in eV, with the Fermi level at mid-gap in GaN", "methods_and_checks": ["Plane-wave PAW DFT, with waves that fade out about a cutoff of 510 eV and end at 561, the one k-point (¼, ¼, ¼) and 0.01 eV of Gaussian smearing. The meta-GGA r²SCAN and the screened hybrid HSE06 each relaxed all the atoms, at a fixed lattice. The learned potential PET-MAD proposed the forms. Each defect is in its lowest held charge, and a group such as OH is whole unless a note says otherwise. A layer's band edges are calculated apart, in the same functional on a k-mesh, and lined up by the potential at its inner atoms. They are the bulk material's, and lack a thin layer's confinement, though a monolayer's are those of the lone sheet. A crystal's have r²SCAN's shift from spin–orbit coupling, which nothing else has, and a glass's lie in the tails of its bands. Against 10 measured activation energies of H₂'s reaction with dangling bonds and of the H's loss, with zero-point terms, HSE06 was 0.35 eV off on average (16% of their size). That missed our marks, but beat predicting no change between like cases. The others' mean misses were: HISS 0.36 eV (17%), r²SCAN 0.39 eV (18%). At the Si and Ge of a channel, its barriers counted from H₂ in the gas were on average 0.33 eV too low (21%), and its energies to free an H atom 0.48 eV too high (18%). Some of the measured barriers count from H₂ dissolved in the oxide, which could move that first error by 0.1 eV (6%) either way. Those are all in Si, SiGe, SiC or SiO₂, and no other material's, passivant's or step's energy was checked. r²SCAN's anharmonic X–H stretches were on average 2.6% from 12 measured ones, some of them on free surfaces. That failed our check, as it did no better between like cases than predicting no change. Against 10 measured levels of dangling bonds at Si and SiC under SiO₂, HSE06 was 0.58 eV off on average (28% of the gap). That failed our check, as it did no better between like cases than predicting no change. On Si its +1/0 levels were on average 0.31 eV too low (28%), and its 0/−1 levels 0.13 eV too high (12%). On SiC those of a C adatom over a second-layer C, which may not be the measured centre, were 2.01 eV too high (62%). On the hollow site, which was tried afterwards, its +1/0 level was 0.43 eV too low (13%), and its 0/−1 level 0.92 eV too high (28%). Against 46 measured levels of main-group defects in bulk crystals, placed in the middle of such stacks' channels, HSE06 gave a value for 43, and was 0.13 eV off on average (7% of the gap). That missed our marks, but beat predicting no change between like cases. Against 24 measured levels of transition metals placed likewise, HSE06 was 0.18 eV off on average (13% of the gap). That passed our check. Against 9 measured levels in insulators, which are less surely assigned, HSE06 gave a value for 7, and was 0.54 eV off on average (8% of the insulator's calculated gap), mostly too low. That missed our marks, but beat predicting no change between like cases. Against 36 measured valence offsets at insulators, HSE06 was 0.73 eV off on average (36% of their size), mostly too low. That missed our marks, but beat predicting no change between like cases. HSE06's isotropic hyperfine couplings were a median of 22% from 9 measured ones. That missed our marks, but beat predicting no change between like cases."], "members": [{"member": "2 F", "note": "At mid-gap HSE06 has the charge +3 when bare, and +1 with the passivant. Bare: In HSE06's charge +3, +2 and +1 a neighbouring O has moved into the vacant site and left its own, which makes another defect. So a level between such a charge and another joins two different defects. Bare: In HSE06 these atoms have left their sites in the clean stack, by up to 2.6 Å: in charge +3, O217; in charge +2, O158 and O217. The energies and levels of such a charge include that rearrangement. Bare: In HSE06's charge +2 the stack has rebonded well beyond the defect, and an atom over 5 Å away has moved by over 1 Å. Its energy and levels include that rearrangement.", "HSE06": 7.63, "HISS": 8.07, "r²SCAN": 8.57}, {"member": "2 H", "note": "At mid-gap HSE06 has the charge +3 when bare, and +3 with the passivant. In HSE06's charge +5 the passivant has left the vacancy's neighbours, and bonds only to O162 and N129. The stack's own O152 lies within 1.2 Å of the vacant site, so that charge's energies and levels aren't those of an open vacancy. In HSE06's charge +4 the passivant has left the vacancy's neighbours, and bonds only to O162 and N129. The stack's own O152 lies within 1.2 Å of the vacant site, so that charge's energies and levels aren't those of an open vacancy. Bare: In HSE06's charge +3, +2 and +1 a neighbouring O has moved into the vacant site and left its own, which makes another defect. So a level between such a charge and another joins two different defects. Bare: In HSE06 these atoms have left their sites in the clean stack, by up to 2.6 Å: in charge +3, O217; in charge +2, O158 and O217. The energies and levels of such a charge include that rearrangement. Bare: In HSE06's charge +2 the stack has rebonded well beyond the defect, and an atom over 5 Å away has moved by over 1 Å. Its energy and levels include that rearrangement. With the passivant: In HSE06's charge +5, +4 and +3 a neighbouring O has moved into the vacant site and left its own, which makes another defect. So a level between such a charge and another joins two different defects. With the passivant: In HSE06 these atoms have left their sites in the clean stack, by up to 2.7 Å: in charge +5, O217; in charge +4 and +3, O158 and O217. The energies and levels of such a charge include that rearrangement. With the passivant: In charge −1 the atoms ended in different forms in HSE06 and r²SCAN, so part of their difference is one of structure.", "HSE06": 3.49, "HISS": 3.53, "r²SCAN": 3.95}, {"member": "Cl", "note": "At mid-gap HSE06 has the charge +3 when bare, and +2 with the passivant. Bare: In HSE06's charge +3, +2 and +1 a neighbouring O has moved into the vacant site and left its own, which makes another defect. So a level between such a charge and another joins two different defects. Bare: In HSE06 these atoms have left their sites in the clean stack, by up to 2.6 Å: in charge +3, O217; in charge +2, O158 and O217. The energies and levels of such a charge include that rearrangement. Bare: In HSE06's charge +2 the stack has rebonded well beyond the defect, and an atom over 5 Å away has moved by over 1 Å. Its energy and levels include that rearrangement.", "HSE06": 1.36, "r²SCAN": 1.76}, {"member": "F", "note": "At mid-gap HSE06 has the charge +3 when bare, and +2 with the passivant. Bare: In HSE06's charge +3, +2 and +1 a neighbouring O has moved into the vacant site and left its own, which makes another defect. So a level between such a charge and another joins two different defects. Bare: In HSE06 these atoms have left their sites in the clean stack, by up to 2.6 Å: in charge +3, O217; in charge +2, O158 and O217. The energies and levels of such a charge include that rearrangement. Bare: In HSE06's charge +2 the stack has rebonded well beyond the defect, and an atom over 5 Å away has moved by over 1 Å. Its energy and levels include that rearrangement.", "HSE06": 3.5, "r²SCAN": 3.96}, {"member": "H", "note": "At mid-gap HSE06 has the charge +3 when bare, and +4 with the passivant. In HSE06's charge +4 the passivant has left the vacancy's neighbours, and bonds only to O162. The stack's own O152 lies within 1.2 Å of the vacant site, so that charge's energies and levels aren't those of an open vacancy. In HSE06's charge +3 the passivant has left the vacancy's neighbours, and bonds only to O162 and O158. The stack's own O155 lies within 1.2 Å of the vacant site, so that charge's energies and levels aren't those of an open vacancy. In HSE06's charge +2 the passivant has left the vacancy's neighbours, and bonds only to O158 and O162. The stack's own O155 lies within 1.2 Å of the vacant site, so that charge's energies and levels aren't those of an open vacancy. In HSE06's charge +1 the passivant has left the vacancy's neighbours, and bonds only to N125. That charge's energies and levels are those of the open vacancy with the passivant beside it. In HSE06's charge 0 the passivant has left the vacancy's neighbours, and bonds only to N125. That charge's energies and levels are those of the open vacancy with the passivant beside it. Bare: In HSE06's charge +3, +2 and +1 a neighbouring O has moved into the vacant site and left its own, which makes another defect. So a level between such a charge and another joins two different defects. Bare: In HSE06 these atoms have left their sites in the clean stack, by up to 2.6 Å: in charge +3, O217; in charge +2, O158 and O217. The energies and levels of such a charge include that rearrangement. Bare: In HSE06's charge +2 the stack has rebonded well beyond the defect, and an atom over 5 Å away has moved by over 1 Å. Its energy and levels include that rearrangement. With the passivant: In HSE06 these atoms have left their sites in the clean stack, by up to 3.3 Å: in charge +4, O217; in charge +3 and +2, O155; in charge −1 and −2, H276. The energies and levels of such a charge include that rearrangement. With the passivant: In charge +1 and 0 the atoms ended in different forms in HSE06 and r²SCAN, so part of their difference is one of structure. With the passivant: In HSE06's charge +2 the stack has rebonded well beyond the defect, and an atom over 5 Å away has moved by over 1 Å. Its energy and levels include that rearrangement."}, {"member": "O", "note": "At mid-gap HSE06 has the charge +3 when bare, and +1 with the passivant. Bare: In HSE06's charge +3, +2 and +1 a neighbouring O has moved into the vacant site and left its own, which makes another defect. So a level between such a charge and another joins two different defects. Bare: In HSE06 these atoms have left their sites in the clean stack, by up to 2.6 Å: in charge +3, O217; in charge +2, O158 and O217. The energies and levels of such a charge include that rearrangement. Bare: In HSE06's charge +2 the stack has rebonded well beyond the defect, and an atom over 5 Å away has moved by over 1 Å. Its energy and levels include that rearrangement.", "HSE06": 6.28, "HISS": 6.45, "r²SCAN": 6.96}]}, {"quantity": "the energy that passivation takes up, in eV, with atoms exchanged with their elements and the Fermi level at mid-gap in GaN", "methods_and_checks": ["Plane-wave PAW DFT, with waves that fade out about a cutoff of 510 eV and end at 561, the one k-point (¼, ¼, ¼) and 0.01 eV of Gaussian smearing. The meta-GGA r²SCAN and the screened hybrid HSE06 each relaxed all the atoms, at a fixed lattice. The learned potential PET-MAD proposed the forms. Each defect is in its lowest held charge, and a group such as OH is whole unless a note says otherwise. A layer's band edges are calculated apart, in the same functional on a k-mesh, and lined up by the potential at its inner atoms. They are the bulk material's, and lack a thin layer's confinement, though a monolayer's are those of the lone sheet. A crystal's have r²SCAN's shift from spin–orbit coupling, which nothing else has, and a glass's lie in the tails of its bands. Against 10 measured activation energies of H₂'s reaction with dangling bonds and of the H's loss, with zero-point terms, HSE06 was 0.35 eV off on average (16% of their size). That missed our marks, but beat predicting no change between like cases. The others' mean misses were: HISS 0.36 eV (17%), r²SCAN 0.39 eV (18%). At the Si and Ge of a channel, its barriers counted from H₂ in the gas were on average 0.33 eV too low (21%), and its energies to free an H atom 0.48 eV too high (18%). Some of the measured barriers count from H₂ dissolved in the oxide, which could move that first error by 0.1 eV (6%) either way. Those are all in Si, SiGe, SiC or SiO₂, and no other material's, passivant's or step's energy was checked. r²SCAN's anharmonic X–H stretches were on average 2.6% from 12 measured ones, some of them on free surfaces. That failed our check, as it did no better between like cases than predicting no change. Against 10 measured levels of dangling bonds at Si and SiC under SiO₂, HSE06 was 0.58 eV off on average (28% of the gap). That failed our check, as it did no better between like cases than predicting no change. On Si its +1/0 levels were on average 0.31 eV too low (28%), and its 0/−1 levels 0.13 eV too high (12%). On SiC those of a C adatom over a second-layer C, which may not be the measured centre, were 2.01 eV too high (62%). On the hollow site, which was tried afterwards, its +1/0 level was 0.43 eV too low (13%), and its 0/−1 level 0.92 eV too high (28%). Against 46 measured levels of main-group defects in bulk crystals, placed in the middle of such stacks' channels, HSE06 gave a value for 43, and was 0.13 eV off on average (7% of the gap). That missed our marks, but beat predicting no change between like cases. Against 24 measured levels of transition metals placed likewise, HSE06 was 0.18 eV off on average (13% of the gap). That passed our check. Against 9 measured levels in insulators, which are less surely assigned, HSE06 gave a value for 7, and was 0.54 eV off on average (8% of the insulator's calculated gap), mostly too low. That missed our marks, but beat predicting no change between like cases. Against 36 measured valence offsets at insulators, HSE06 was 0.73 eV off on average (36% of their size), mostly too low. That missed our marks, but beat predicting no change between like cases. HSE06's isotropic hyperfine couplings were a median of 22% from 9 measured ones. That missed our marks, but beat predicting no change between like cases."], "members": [{"member": "2 F", "note": "At mid-gap HSE06 has the charge +3 when bare, and +1 with the passivant. Bare: In HSE06's charge +3, +2 and +1 a neighbouring O has moved into the vacant site and left its own, which makes another defect. So a level between such a charge and another joins two different defects. Bare: In HSE06 these atoms have left their sites in the clean stack, by up to 2.6 Å: in charge +3, O217; in charge +2, O158 and O217. The energies and levels of such a charge include that rearrangement. Bare: In HSE06's charge +2 the stack has rebonded well beyond the defect, and an atom over 5 Å away has moved by over 1 Å. Its energy and levels include that rearrangement.", "HSE06": -6.07, "HISS": -6.77, "r²SCAN": -6.86}, {"member": "2 H", "note": "At mid-gap HSE06 has the charge +3 when bare, and +3 with the passivant. In HSE06's charge +5 the passivant has left the vacancy's neighbours, and bonds only to O162 and N129. The stack's own O152 lies within 1.2 Å of the vacant site, so that charge's energies and levels aren't those of an open vacancy. In HSE06's charge +4 the passivant has left the vacancy's neighbours, and bonds only to O162 and N129. The stack's own O152 lies within 1.2 Å of the vacant site, so that charge's energies and levels aren't those of an open vacancy. Bare: In HSE06's charge +3, +2 and +1 a neighbouring O has moved into the vacant site and left its own, which makes another defect. So a level between such a charge and another joins two different defects. Bare: In HSE06 these atoms have left their sites in the clean stack, by up to 2.6 Å: in charge +3, O217; in charge +2, O158 and O217. The energies and levels of such a charge include that rearrangement. Bare: In HSE06's charge +2 the stack has rebonded well beyond the defect, and an atom over 5 Å away has moved by over 1 Å. Its energy and levels include that rearrangement. With the passivant: In HSE06's charge +5, +4 and +3 a neighbouring O has moved into the vacant site and left its own, which makes another defect. So a level between such a charge and another joins two different defects. With the passivant: In HSE06 these atoms have left their sites in the clean stack, by up to 2.7 Å: in charge +5, O217; in charge +4 and +3, O158 and O217. The energies and levels of such a charge include that rearrangement. With the passivant: In charge −1 the atoms ended in different forms in HSE06 and r²SCAN, so part of their difference is one of structure.", "HSE06": 1.04, "HISS": 1.0}, {"member": "Cl", "note": "At mid-gap HSE06 has the charge +3 when bare, and +2 with the passivant. Bare: In HSE06's charge +3, +2 and +1 a neighbouring O has moved into the vacant site and left its own, which makes another defect. So a level between such a charge and another joins two different defects. Bare: In HSE06 these atoms have left their sites in the clean stack, by up to 2.6 Å: in charge +3, O217; in charge +2, O158 and O217. The energies and levels of such a charge include that rearrangement. Bare: In HSE06's charge +2 the stack has rebonded well beyond the defect, and an atom over 5 Å away has moved by over 1 Å. Its energy and levels include that rearrangement.", "HSE06": -0.06, "HISS": -0.41}, {"member": "F", "note": "At mid-gap HSE06 has the charge +3 when bare, and +2 with the passivant. Bare: In HSE06's charge +3, +2 and +1 a neighbouring O has moved into the vacant site and left its own, which makes another defect. So a level between such a charge and another joins two different defects. Bare: In HSE06 these atoms have left their sites in the clean stack, by up to 2.6 Å: in charge +3, O217; in charge +2, O158 and O217. The energies and levels of such a charge include that rearrangement. Bare: In HSE06's charge +2 the stack has rebonded well beyond the defect, and an atom over 5 Å away has moved by over 1 Å. Its energy and levels include that rearrangement.", "HSE06": -2.73, "HISS": -3.1, "r²SCAN": -3.1}, {"member": "H", "note": "At mid-gap HSE06 has the charge +3 when bare, and +4 with the passivant. In HSE06's charge +4 the passivant has left the vacancy's neighbours, and bonds only to O162. The stack's own O152 lies within 1.2 Å of the vacant site, so that charge's energies and levels aren't those of an open vacancy. In HSE06's charge +3 the passivant has left the vacancy's neighbours, and bonds only to O162 and O158. The stack's own O155 lies within 1.2 Å of the vacant site, so that charge's energies and levels aren't those of an open vacancy. In HSE06's charge +2 the passivant has left the vacancy's neighbours, and bonds only to O158 and O162. The stack's own O155 lies within 1.2 Å of the vacant site, so that charge's energies and levels aren't those of an open vacancy. In HSE06's charge +1 the passivant has left the vacancy's neighbours, and bonds only to N125. That charge's energies and levels are those of the open vacancy with the passivant beside it. In HSE06's charge 0 the passivant has left the vacancy's neighbours, and bonds only to N125. That charge's energies and levels are those of the open vacancy with the passivant beside it. Bare: In HSE06's charge +3, +2 and +1 a neighbouring O has moved into the vacant site and left its own, which makes another defect. So a level between such a charge and another joins two different defects. Bare: In HSE06 these atoms have left their sites in the clean stack, by up to 2.6 Å: in charge +3, O217; in charge +2, O158 and O217. The energies and levels of such a charge include that rearrangement. Bare: In HSE06's charge +2 the stack has rebonded well beyond the defect, and an atom over 5 Å away has moved by over 1 Å. Its energy and levels include that rearrangement. With the passivant: In HSE06 these atoms have left their sites in the clean stack, by up to 3.3 Å: in charge +4, O217; in charge +3 and +2, O155; in charge −1 and −2, H276. The energies and levels of such a charge include that rearrangement. With the passivant: In charge +1 and 0 the atoms ended in different forms in HSE06 and r²SCAN, so part of their difference is one of structure. With the passivant: In HSE06's charge +2 the stack has rebonded well beyond the defect, and an atom over 5 Å away has moved by over 1 Å. Its energy and levels include that rearrangement.", "r²SCAN": 0.1}, {"member": "O", "note": "At mid-gap HSE06 has the charge +3 when bare, and +1 with the passivant. Bare: In HSE06's charge +3, +2 and +1 a neighbouring O has moved into the vacant site and left its own, which makes another defect. So a level between such a charge and another joins two different defects. Bare: In HSE06 these atoms have left their sites in the clean stack, by up to 2.6 Å: in charge +3, O217; in charge +2, O158 and O217. The energies and levels of such a charge include that rearrangement. Bare: In HSE06's charge +2 the stack has rebonded well beyond the defect, and an atom over 5 Å away has moved by over 1 Å. Its energy and levels include that rearrangement.", "HISS": -3.92, "r²SCAN": -4.13}]}, {"quantity": "the level +4/+3 with the passivant, in eV over the valence edge of GaN", "methods_and_checks": ["Plane-wave PAW DFT, with waves that fade out about a cutoff of 510 eV and end at 561, the one k-point (¼, ¼, ¼) and 0.01 eV of Gaussian smearing. The meta-GGA r²SCAN and the screened hybrid HSE06 each relaxed all the atoms, at a fixed lattice. The learned potential PET-MAD proposed the forms. Each defect is in its lowest held charge, and a group such as OH is whole unless a note says otherwise. A layer's band edges are calculated apart, in the same functional on a k-mesh, and lined up by the potential at its inner atoms. They are the bulk material's, and lack a thin layer's confinement, though a monolayer's are those of the lone sheet. A crystal's have r²SCAN's shift from spin–orbit coupling, which nothing else has, and a glass's lie in the tails of its bands. Against 10 measured activation energies of H₂'s reaction with dangling bonds and of the H's loss, with zero-point terms, HSE06 was 0.35 eV off on average (16% of their size). That missed our marks, but beat predicting no change between like cases. The others' mean misses were: HISS 0.36 eV (17%), r²SCAN 0.39 eV (18%). At the Si and Ge of a channel, its barriers counted from H₂ in the gas were on average 0.33 eV too low (21%), and its energies to free an H atom 0.48 eV too high (18%). Some of the measured barriers count from H₂ dissolved in the oxide, which could move that first error by 0.1 eV (6%) either way. Those are all in Si, SiGe, SiC or SiO₂, and no other material's, passivant's or step's energy was checked. r²SCAN's anharmonic X–H stretches were on average 2.6% from 12 measured ones, some of them on free surfaces. That failed our check, as it did no better between like cases than predicting no change. Against 10 measured levels of dangling bonds at Si and SiC under SiO₂, HSE06 was 0.58 eV off on average (28% of the gap). That failed our check, as it did no better between like cases than predicting no change. On Si its +1/0 levels were on average 0.31 eV too low (28%), and its 0/−1 levels 0.13 eV too high (12%). On SiC those of a C adatom over a second-layer C, which may not be the measured centre, were 2.01 eV too high (62%). On the hollow site, which was tried afterwards, its +1/0 level was 0.43 eV too low (13%), and its 0/−1 level 0.92 eV too high (28%). Against 46 measured levels of main-group defects in bulk crystals, placed in the middle of such stacks' channels, HSE06 gave a value for 43, and was 0.13 eV off on average (7% of the gap). That missed our marks, but beat predicting no change between like cases. Against 24 measured levels of transition metals placed likewise, HSE06 was 0.18 eV off on average (13% of the gap). That passed our check. Against 9 measured levels in insulators, which are less surely assigned, HSE06 gave a value for 7, and was 0.54 eV off on average (8% of the insulator's calculated gap), mostly too low. That missed our marks, but beat predicting no change between like cases. Against 36 measured valence offsets at insulators, HSE06 was 0.73 eV off on average (36% of their size), mostly too low. That missed our marks, but beat predicting no change between like cases. HSE06's isotropic hyperfine couplings were a median of 22% from 9 measured ones. That missed our marks, but beat predicting no change between like cases."], "members": [{"member": "2 H", "note": "In HSE06 these two charges are never the lowest together. In HSE06's charge +5 the passivant has left the vacancy's neighbours, and bonds only to O162 and N129. The stack's own O152 lies within 1.2 Å of the vacant site, so that charge's energies and levels aren't those of an open vacancy. In HSE06's charge +4 the passivant has left the vacancy's neighbours, and bonds only to O162 and N129. The stack's own O152 lies within 1.2 Å of the vacant site, so that charge's energies and levels aren't those of an open vacancy. Bare: In HSE06's charge +3, +2 and +1 a neighbouring O has moved into the vacant site and left its own, which makes another defect. So a level between such a charge and another joins two different defects. Bare: In HSE06 these atoms have left their sites in the clean stack, by up to 2.6 Å: in charge +3, O217; in charge +2, O158 and O217. The energies and levels of such a charge include that rearrangement. Bare: In HSE06's charge +2 the stack has rebonded well beyond the defect, and an atom over 5 Å away has moved by over 1 Å. Its energy and levels include that rearrangement. With the passivant: In HSE06's charge +5, +4 and +3 a neighbouring O has moved into the vacant site and left its own, which makes another defect. So a level between such a charge and another joins two different defects. With the passivant: In HSE06 these atoms have left their sites in the clean stack, by up to 2.7 Å: in charge +5, O217; in charge +4 and +3, O158 and O217. The energies and levels of such a charge include that rearrangement. With the passivant: In charge −1 the atoms ended in different forms in HSE06 and r²SCAN, so part of their difference is one of structure.", "HSE06": 0.7}, {"member": "H", "note": "In HSE06 these two charges are never the lowest together. In HSE06's charge +4 the passivant has left the vacancy's neighbours, and bonds only to O162. The stack's own O152 lies within 1.2 Å of the vacant site, so that charge's energies and levels aren't those of an open vacancy. In HSE06's charge +3 the passivant has left the vacancy's neighbours, and bonds only to O162 and O158. The stack's own O155 lies within 1.2 Å of the vacant site, so that charge's energies and levels aren't those of an open vacancy. In HSE06's charge +2 the passivant has left the vacancy's neighbours, and bonds only to O158 and O162. The stack's own O155 lies within 1.2 Å of the vacant site, so that charge's energies and levels aren't those of an open vacancy. In HSE06's charge +1 the passivant has left the vacancy's neighbours, and bonds only to N125. That charge's energies and levels are those of the open vacancy with the passivant beside it. In HSE06's charge 0 the passivant has left the vacancy's neighbours, and bonds only to N125. That charge's energies and levels are those of the open vacancy with the passivant beside it. Bare: In HSE06's charge +3, +2 and +1 a neighbouring O has moved into the vacant site and left its own, which makes another defect. So a level between such a charge and another joins two different defects. Bare: In HSE06 these atoms have left their sites in the clean stack, by up to 2.6 Å: in charge +3, O217; in charge +2, O158 and O217. The energies and levels of such a charge include that rearrangement. Bare: In HSE06's charge +2 the stack has rebonded well beyond the defect, and an atom over 5 Å away has moved by over 1 Å. Its energy and levels include that rearrangement. With the passivant: In HSE06 these atoms have left their sites in the clean stack, by up to 3.3 Å: in charge +4, O217; in charge +3 and +2, O155; in charge −1 and −2, H276. The energies and levels of such a charge include that rearrangement. With the passivant: In charge +1 and 0 the atoms ended in different forms in HSE06 and r²SCAN, so part of their difference is one of structure. With the passivant: In HSE06's charge +2 the stack has rebonded well beyond the defect, and an atom over 5 Å away has moved by over 1 Å. Its energy and levels include that rearrangement."}]}, {"quantity": "the level +3/+2 with the passivant, in eV over the valence edge of GaN", "methods_and_checks": ["Plane-wave PAW DFT, with waves that fade out about a cutoff of 510 eV and end at 561, the one k-point (¼, ¼, ¼) and 0.01 eV of Gaussian smearing. The meta-GGA r²SCAN and the screened hybrid HSE06 each relaxed all the atoms, at a fixed lattice. The learned potential PET-MAD proposed the forms. Each defect is in its lowest held charge, and a group such as OH is whole unless a note says otherwise. A layer's band edges are calculated apart, in the same functional on a k-mesh, and lined up by the potential at its inner atoms. They are the bulk material's, and lack a thin layer's confinement, though a monolayer's are those of the lone sheet. A crystal's have r²SCAN's shift from spin–orbit coupling, which nothing else has, and a glass's lie in the tails of its bands. Against 10 measured activation energies of H₂'s reaction with dangling bonds and of the H's loss, with zero-point terms, HSE06 was 0.35 eV off on average (16% of their size). That missed our marks, but beat predicting no change between like cases. The others' mean misses were: HISS 0.36 eV (17%), r²SCAN 0.39 eV (18%). At the Si and Ge of a channel, its barriers counted from H₂ in the gas were on average 0.33 eV too low (21%), and its energies to free an H atom 0.48 eV too high (18%). Some of the measured barriers count from H₂ dissolved in the oxide, which could move that first error by 0.1 eV (6%) either way. Those are all in Si, SiGe, SiC or SiO₂, and no other material's, passivant's or step's energy was checked. r²SCAN's anharmonic X–H stretches were on average 2.6% from 12 measured ones, some of them on free surfaces. That failed our check, as it did no better between like cases than predicting no change. Against 10 measured levels of dangling bonds at Si and SiC under SiO₂, HSE06 was 0.58 eV off on average (28% of the gap). That failed our check, as it did no better between like cases than predicting no change. On Si its +1/0 levels were on average 0.31 eV too low (28%), and its 0/−1 levels 0.13 eV too high (12%). On SiC those of a C adatom over a second-layer C, which may not be the measured centre, were 2.01 eV too high (62%). On the hollow site, which was tried afterwards, its +1/0 level was 0.43 eV too low (13%), and its 0/−1 level 0.92 eV too high (28%). Against 46 measured levels of main-group defects in bulk crystals, placed in the middle of such stacks' channels, HSE06 gave a value for 43, and was 0.13 eV off on average (7% of the gap). That missed our marks, but beat predicting no change between like cases. Against 24 measured levels of transition metals placed likewise, HSE06 was 0.18 eV off on average (13% of the gap). That passed our check. Against 9 measured levels in insulators, which are less surely assigned, HSE06 gave a value for 7, and was 0.54 eV off on average (8% of the insulator's calculated gap), mostly too low. That missed our marks, but beat predicting no change between like cases. Against 36 measured valence offsets at insulators, HSE06 was 0.73 eV off on average (36% of their size), mostly too low. That missed our marks, but beat predicting no change between like cases. HSE06's isotropic hyperfine couplings were a median of 22% from 9 measured ones. That missed our marks, but beat predicting no change between like cases."], "members": [{"member": "2 H", "note": "In HSE06 these two charges are never the lowest together. In HSE06's charge +5 the passivant has left the vacancy's neighbours, and bonds only to O162 and N129. The stack's own O152 lies within 1.2 Å of the vacant site, so that charge's energies and levels aren't those of an open vacancy. In HSE06's charge +4 the passivant has left the vacancy's neighbours, and bonds only to O162 and N129. The stack's own O152 lies within 1.2 Å of the vacant site, so that charge's energies and levels aren't those of an open vacancy. Bare: In HSE06's charge +3, +2 and +1 a neighbouring O has moved into the vacant site and left its own, which makes another defect. So a level between such a charge and another joins two different defects. Bare: In HSE06 these atoms have left their sites in the clean stack, by up to 2.6 Å: in charge +3, O217; in charge +2, O158 and O217. The energies and levels of such a charge include that rearrangement. Bare: In HSE06's charge +2 the stack has rebonded well beyond the defect, and an atom over 5 Å away has moved by over 1 Å. Its energy and levels include that rearrangement. With the passivant: In HSE06's charge +5, +4 and +3 a neighbouring O has moved into the vacant site and left its own, which makes another defect. So a level between such a charge and another joins two different defects. With the passivant: In HSE06 these atoms have left their sites in the clean stack, by up to 2.7 Å: in charge +5, O217; in charge +4 and +3, O158 and O217. The energies and levels of such a charge include that rearrangement. With the passivant: In charge −1 the atoms ended in different forms in HSE06 and r²SCAN, so part of their difference is one of structure.", "HSE06": 2.21, "HISS": 2.69, "TASK": 1.5, "r²SCAN": 1.43}, {"member": "H", "note": "In HSE06 these two charges are never the lowest together. In HSE06's charge +4 the passivant has left the vacancy's neighbours, and bonds only to O162. The stack's own O152 lies within 1.2 Å of the vacant site, so that charge's energies and levels aren't those of an open vacancy. In HSE06's charge +3 the passivant has left the vacancy's neighbours, and bonds only to O162 and O158. The stack's own O155 lies within 1.2 Å of the vacant site, so that charge's energies and levels aren't those of an open vacancy. In HSE06's charge +2 the passivant has left the vacancy's neighbours, and bonds only to O158 and O162. The stack's own O155 lies within 1.2 Å of the vacant site, so that charge's energies and levels aren't those of an open vacancy. In HSE06's charge +1 the passivant has left the vacancy's neighbours, and bonds only to N125. That charge's energies and levels are those of the open vacancy with the passivant beside it. In HSE06's charge 0 the passivant has left the vacancy's neighbours, and bonds only to N125. That charge's energies and levels are those of the open vacancy with the passivant beside it. Bare: In HSE06's charge +3, +2 and +1 a neighbouring O has moved into the vacant site and left its own, which makes another defect. So a level between such a charge and another joins two different defects. Bare: In HSE06 these atoms have left their sites in the clean stack, by up to 2.6 Å: in charge +3, O217; in charge +2, O158 and O217. The energies and levels of such a charge include that rearrangement. Bare: In HSE06's charge +2 the stack has rebonded well beyond the defect, and an atom over 5 Å away has moved by over 1 Å. Its energy and levels include that rearrangement. With the passivant: In HSE06 these atoms have left their sites in the clean stack, by up to 3.3 Å: in charge +4, O217; in charge +3 and +2, O155; in charge −1 and −2, H276. The energies and levels of such a charge include that rearrangement. With the passivant: In charge +1 and 0 the atoms ended in different forms in HSE06 and r²SCAN, so part of their difference is one of structure. With the passivant: In HSE06's charge +2 the stack has rebonded well beyond the defect, and an atom over 5 Å away has moved by over 1 Å. Its energy and levels include that rearrangement.", "r²SCAN": 0.4}]}, {"quantity": "the level +2/+1 with the passivant, in eV over the valence edge of GaN", "methods_and_checks": ["Plane-wave PAW DFT, with waves that fade out about a cutoff of 510 eV and end at 561, the one k-point (¼, ¼, ¼) and 0.01 eV of Gaussian smearing. The meta-GGA r²SCAN and the screened hybrid HSE06 each relaxed all the atoms, at a fixed lattice. The learned potential PET-MAD proposed the forms. Each defect is in its lowest held charge, and a group such as OH is whole unless a note says otherwise. A layer's band edges are calculated apart, in the same functional on a k-mesh, and lined up by the potential at its inner atoms. They are the bulk material's, and lack a thin layer's confinement, though a monolayer's are those of the lone sheet. A crystal's have r²SCAN's shift from spin–orbit coupling, which nothing else has, and a glass's lie in the tails of its bands. Against 10 measured activation energies of H₂'s reaction with dangling bonds and of the H's loss, with zero-point terms, HSE06 was 0.35 eV off on average (16% of their size). That missed our marks, but beat predicting no change between like cases. The others' mean misses were: HISS 0.36 eV (17%), r²SCAN 0.39 eV (18%). At the Si and Ge of a channel, its barriers counted from H₂ in the gas were on average 0.33 eV too low (21%), and its energies to free an H atom 0.48 eV too high (18%). Some of the measured barriers count from H₂ dissolved in the oxide, which could move that first error by 0.1 eV (6%) either way. Those are all in Si, SiGe, SiC or SiO₂, and no other material's, passivant's or step's energy was checked. r²SCAN's anharmonic X–H stretches were on average 2.6% from 12 measured ones, some of them on free surfaces. That failed our check, as it did no better between like cases than predicting no change. Against 10 measured levels of dangling bonds at Si and SiC under SiO₂, HSE06 was 0.58 eV off on average (28% of the gap). That failed our check, as it did no better between like cases than predicting no change. On Si its +1/0 levels were on average 0.31 eV too low (28%), and its 0/−1 levels 0.13 eV too high (12%). On SiC those of a C adatom over a second-layer C, which may not be the measured centre, were 2.01 eV too high (62%). On the hollow site, which was tried afterwards, its +1/0 level was 0.43 eV too low (13%), and its 0/−1 level 0.92 eV too high (28%). Against 46 measured levels of main-group defects in bulk crystals, placed in the middle of such stacks' channels, HSE06 gave a value for 43, and was 0.13 eV off on average (7% of the gap). That missed our marks, but beat predicting no change between like cases. Against 24 measured levels of transition metals placed likewise, HSE06 was 0.18 eV off on average (13% of the gap). That passed our check. Against 9 measured levels in insulators, which are less surely assigned, HSE06 gave a value for 7, and was 0.54 eV off on average (8% of the insulator's calculated gap), mostly too low. That missed our marks, but beat predicting no change between like cases. Against 36 measured valence offsets at insulators, HSE06 was 0.73 eV off on average (36% of their size), mostly too low. That missed our marks, but beat predicting no change between like cases. HSE06's isotropic hyperfine couplings were a median of 22% from 9 measured ones. That missed our marks, but beat predicting no change between like cases."], "members": [{"member": "2 H", "note": "In HSE06 these two charges are never the lowest together. In HSE06's charge +5 the passivant has left the vacancy's neighbours, and bonds only to O162 and N129. The stack's own O152 lies within 1.2 Å of the vacant site, so that charge's energies and levels aren't those of an open vacancy. In HSE06's charge +4 the passivant has left the vacancy's neighbours, and bonds only to O162 and N129. The stack's own O152 lies within 1.2 Å of the vacant site, so that charge's energies and levels aren't those of an open vacancy. Bare: In HSE06's charge +3, +2 and +1 a neighbouring O has moved into the vacant site and left its own, which makes another defect. So a level between such a charge and another joins two different defects. Bare: In HSE06 these atoms have left their sites in the clean stack, by up to 2.6 Å: in charge +3, O217; in charge +2, O158 and O217. The energies and levels of such a charge include that rearrangement. Bare: In HSE06's charge +2 the stack has rebonded well beyond the defect, and an atom over 5 Å away has moved by over 1 Å. Its energy and levels include that rearrangement. With the passivant: In HSE06's charge +5, +4 and +3 a neighbouring O has moved into the vacant site and left its own, which makes another defect. So a level between such a charge and another joins two different defects. With the passivant: In HSE06 these atoms have left their sites in the clean stack, by up to 2.7 Å: in charge +5, O217; in charge +4 and +3, O158 and O217. The energies and levels of such a charge include that rearrangement. With the passivant: In charge −1 the atoms ended in different forms in HSE06 and r²SCAN, so part of their difference is one of structure.", "HSE06": 1.06, "HISS": 1.5}, {"member": "F", "note": "In HSE06 these two charges are never the lowest together. Bare: In HSE06's charge +3, +2 and +1 a neighbouring O has moved into the vacant site and left its own, which makes another defect. So a level between such a charge and another joins two different defects. Bare: In HSE06 these atoms have left their sites in the clean stack, by up to 2.6 Å: in charge +3, O217; in charge +2, O158 and O217. The energies and levels of such a charge include that rearrangement. Bare: In HSE06's charge +2 the stack has rebonded well beyond the defect, and an atom over 5 Å away has moved by over 1 Å. Its energy and levels include that rearrangement.", "HSE06": 2.68, "HISS": 3.22, "TASK": 2.22, "r²SCAN": 2.01}, {"member": "H", "note": "In HSE06 these two charges are never the lowest together. In HSE06's charge +4 the passivant has left the vacancy's neighbours, and bonds only to O162. The stack's own O152 lies within 1.2 Å of the vacant site, so that charge's energies and levels aren't those of an open vacancy. In HSE06's charge +3 the passivant has left the vacancy's neighbours, and bonds only to O162 and O158. The stack's own O155 lies within 1.2 Å of the vacant site, so that charge's energies and levels aren't those of an open vacancy. In HSE06's charge +2 the passivant has left the vacancy's neighbours, and bonds only to O158 and O162. The stack's own O155 lies within 1.2 Å of the vacant site, so that charge's energies and levels aren't those of an open vacancy. In HSE06's charge +1 the passivant has left the vacancy's neighbours, and bonds only to N125. That charge's energies and levels are those of the open vacancy with the passivant beside it. In HSE06's charge 0 the passivant has left the vacancy's neighbours, and bonds only to N125. That charge's energies and levels are those of the open vacancy with the passivant beside it. Bare: In HSE06's charge +3, +2 and +1 a neighbouring O has moved into the vacant site and left its own, which makes another defect. So a level between such a charge and another joins two different defects. Bare: In HSE06 these atoms have left their sites in the clean stack, by up to 2.6 Å: in charge +3, O217; in charge +2, O158 and O217. The energies and levels of such a charge include that rearrangement. Bare: In HSE06's charge +2 the stack has rebonded well beyond the defect, and an atom over 5 Å away has moved by over 1 Å. Its energy and levels include that rearrangement. With the passivant: In HSE06 these atoms have left their sites in the clean stack, by up to 3.3 Å: in charge +4, O217; in charge +3 and +2, O155; in charge −1 and −2, H276. The energies and levels of such a charge include that rearrangement. With the passivant: In charge +1 and 0 the atoms ended in different forms in HSE06 and r²SCAN, so part of their difference is one of structure. With the passivant: In HSE06's charge +2 the stack has rebonded well beyond the defect, and an atom over 5 Å away has moved by over 1 Å. Its energy and levels include that rearrangement."}]}, {"quantity": "the level +1/0 with the passivant, in eV over the valence edge of GaN", "methods_and_checks": ["Plane-wave PAW DFT, with waves that fade out about a cutoff of 510 eV and end at 561, the one k-point (¼, ¼, ¼) and 0.01 eV of Gaussian smearing. The meta-GGA r²SCAN and the screened hybrid HSE06 each relaxed all the atoms, at a fixed lattice. The learned potential PET-MAD proposed the forms. Each defect is in its lowest held charge, and a group such as OH is whole unless a note says otherwise. A layer's band edges are calculated apart, in the same functional on a k-mesh, and lined up by the potential at its inner atoms. They are the bulk material's, and lack a thin layer's confinement, though a monolayer's are those of the lone sheet. A crystal's have r²SCAN's shift from spin–orbit coupling, which nothing else has, and a glass's lie in the tails of its bands. Against 10 measured activation energies of H₂'s reaction with dangling bonds and of the H's loss, with zero-point terms, HSE06 was 0.35 eV off on average (16% of their size). That missed our marks, but beat predicting no change between like cases. The others' mean misses were: HISS 0.36 eV (17%), r²SCAN 0.39 eV (18%). At the Si and Ge of a channel, its barriers counted from H₂ in the gas were on average 0.33 eV too low (21%), and its energies to free an H atom 0.48 eV too high (18%). Some of the measured barriers count from H₂ dissolved in the oxide, which could move that first error by 0.1 eV (6%) either way. Those are all in Si, SiGe, SiC or SiO₂, and no other material's, passivant's or step's energy was checked. r²SCAN's anharmonic X–H stretches were on average 2.6% from 12 measured ones, some of them on free surfaces. That failed our check, as it did no better between like cases than predicting no change. Against 10 measured levels of dangling bonds at Si and SiC under SiO₂, HSE06 was 0.58 eV off on average (28% of the gap). That failed our check, as it did no better between like cases than predicting no change. On Si its +1/0 levels were on average 0.31 eV too low (28%), and its 0/−1 levels 0.13 eV too high (12%). On SiC those of a C adatom over a second-layer C, which may not be the measured centre, were 2.01 eV too high (62%). On the hollow site, which was tried afterwards, its +1/0 level was 0.43 eV too low (13%), and its 0/−1 level 0.92 eV too high (28%). Against 46 measured levels of main-group defects in bulk crystals, placed in the middle of such stacks' channels, HSE06 gave a value for 43, and was 0.13 eV off on average (7% of the gap). That missed our marks, but beat predicting no change between like cases. Against 24 measured levels of transition metals placed likewise, HSE06 was 0.18 eV off on average (13% of the gap). That passed our check. Against 9 measured levels in insulators, which are less surely assigned, HSE06 gave a value for 7, and was 0.54 eV off on average (8% of the insulator's calculated gap), mostly too low. That missed our marks, but beat predicting no change between like cases. Against 36 measured valence offsets at insulators, HSE06 was 0.73 eV off on average (36% of their size), mostly too low. That missed our marks, but beat predicting no change between like cases. HSE06's isotropic hyperfine couplings were a median of 22% from 9 measured ones. That missed our marks, but beat predicting no change between like cases."], "members": [{"member": "2 H", "note": "In HSE06 these two charges are never the lowest together. In HSE06's charge +5 the passivant has left the vacancy's neighbours, and bonds only to O162 and N129. The stack's own O152 lies within 1.2 Å of the vacant site, so that charge's energies and levels aren't those of an open vacancy. In HSE06's charge +4 the passivant has left the vacancy's neighbours, and bonds only to O162 and N129. The stack's own O152 lies within 1.2 Å of the vacant site, so that charge's energies and levels aren't those of an open vacancy. Bare: In HSE06's charge +3, +2 and +1 a neighbouring O has moved into the vacant site and left its own, which makes another defect. So a level between such a charge and another joins two different defects. Bare: In HSE06 these atoms have left their sites in the clean stack, by up to 2.6 Å: in charge +3, O217; in charge +2, O158 and O217. The energies and levels of such a charge include that rearrangement. Bare: In HSE06's charge +2 the stack has rebonded well beyond the defect, and an atom over 5 Å away has moved by over 1 Å. Its energy and levels include that rearrangement. With the passivant: In HSE06's charge +5, +4 and +3 a neighbouring O has moved into the vacant site and left its own, which makes another defect. So a level between such a charge and another joins two different defects. With the passivant: In HSE06 these atoms have left their sites in the clean stack, by up to 2.7 Å: in charge +5, O217; in charge +4 and +3, O158 and O217. The energies and levels of such a charge include that rearrangement. With the passivant: In charge −1 the atoms ended in different forms in HSE06 and r²SCAN, so part of their difference is one of structure.", "HSE06": 3.15, "HISS": 3.7, "TASK": 2.82, "r²SCAN": 2.51}, {"member": "F", "note": "In HSE06 these two charges are never the lowest together. Bare: In HSE06's charge +3, +2 and +1 a neighbouring O has moved into the vacant site and left its own, which makes another defect. So a level between such a charge and another joins two different defects. Bare: In HSE06 these atoms have left their sites in the clean stack, by up to 2.6 Å: in charge +3, O217; in charge +2, O158 and O217. The energies and levels of such a charge include that rearrangement. Bare: In HSE06's charge +2 the stack has rebonded well beyond the defect, and an atom over 5 Å away has moved by over 1 Å. Its energy and levels include that rearrangement.", "HSE06": 1.8, "HISS": 2.26, "TASK": 1.31, "r²SCAN": 1.23}, {"member": "H", "note": "In HSE06 these two charges are never the lowest together. In HSE06's charge +4 the passivant has left the vacancy's neighbours, and bonds only to O162. The stack's own O152 lies within 1.2 Å of the vacant site, so that charge's energies and levels aren't those of an open vacancy. In HSE06's charge +3 the passivant has left the vacancy's neighbours, and bonds only to O162 and O158. The stack's own O155 lies within 1.2 Å of the vacant site, so that charge's energies and levels aren't those of an open vacancy. In HSE06's charge +2 the passivant has left the vacancy's neighbours, and bonds only to O158 and O162. The stack's own O155 lies within 1.2 Å of the vacant site, so that charge's energies and levels aren't those of an open vacancy. In HSE06's charge +1 the passivant has left the vacancy's neighbours, and bonds only to N125. That charge's energies and levels are those of the open vacancy with the passivant beside it. In HSE06's charge 0 the passivant has left the vacancy's neighbours, and bonds only to N125. That charge's energies and levels are those of the open vacancy with the passivant beside it. Bare: In HSE06's charge +3, +2 and +1 a neighbouring O has moved into the vacant site and left its own, which makes another defect. So a level between such a charge and another joins two different defects. Bare: In HSE06 these atoms have left their sites in the clean stack, by up to 2.6 Å: in charge +3, O217; in charge +2, O158 and O217. The energies and levels of such a charge include that rearrangement. Bare: In HSE06's charge +2 the stack has rebonded well beyond the defect, and an atom over 5 Å away has moved by over 1 Å. Its energy and levels include that rearrangement. With the passivant: In HSE06 these atoms have left their sites in the clean stack, by up to 3.3 Å: in charge +4, O217; in charge +3 and +2, O155; in charge −1 and −2, H276. The energies and levels of such a charge include that rearrangement. With the passivant: In charge +1 and 0 the atoms ended in different forms in HSE06 and r²SCAN, so part of their difference is one of structure. With the passivant: In HSE06's charge +2 the stack has rebonded well beyond the defect, and an atom over 5 Å away has moved by over 1 Å. Its energy and levels include that rearrangement.", "HSE06": 1.87, "HISS": 2.29, "TASK": 1.45, "r²SCAN": 1.03}, {"member": "O", "note": "In HSE06 these two charges are never the lowest together. Bare: In HSE06's charge +3, +2 and +1 a neighbouring O has moved into the vacant site and left its own, which makes another defect. So a level between such a charge and another joins two different defects. Bare: In HSE06 these atoms have left their sites in the clean stack, by up to 2.6 Å: in charge +3, O217; in charge +2, O158 and O217. The energies and levels of such a charge include that rearrangement. Bare: In HSE06's charge +2 the stack has rebonded well beyond the defect, and an atom over 5 Å away has moved by over 1 Å. Its energy and levels include that rearrangement.", "HSE06": 3.7, "HISS": 4.25, "TASK": 3.39}], "agreement": {"margin": 0.05, "HISS against HSE06": {"on_each_member's_sign": {"agree": 4, "disagree": 0}, "on_each_pair's_order": {"agree": 5, "disagree": 0, "too_close_to_tell": 1}, "mean_difference": 0.495, "mean_absolute_difference_as_percent_of_the_mean_size": 18.8, "mean_absolute_difference_in_changes_between_members_as_percent_of_their_mean_size": 6.9}, "TASK against HSE06": {"on_each_member's_sign": {"agree": 4, "disagree": 0}, "on_each_pair's_order": {"agree": 6, "disagree": 0}, "mean_difference": -0.388, "mean_absolute_difference_as_percent_of_the_mean_size": 14.7, "mean_absolute_difference_in_changes_between_members_as_percent_of_their_mean_size": 9.0}, "r²SCAN against HSE06": {"on_each_member's_sign": {"agree": 3, "disagree": 0}, "on_each_pair's_order": {"agree": 2, "disagree": 1}, "mean_difference": -0.683, "mean_absolute_difference_as_percent_of_the_mean_size": 30.1, "mean_absolute_difference_in_changes_between_members_as_percent_of_their_mean_size": 20.0}}}, {"quantity": "the level +1/−1 with the passivant, in eV over the valence edge of GaN", "methods_and_checks": ["Plane-wave PAW DFT, with waves that fade out about a cutoff of 510 eV and end at 561, the one k-point (¼, ¼, ¼) and 0.01 eV of Gaussian smearing. The meta-GGA r²SCAN and the screened hybrid HSE06 each relaxed all the atoms, at a fixed lattice. The learned potential PET-MAD proposed the forms. Each defect is in its lowest held charge, and a group such as OH is whole unless a note says otherwise. A layer's band edges are calculated apart, in the same functional on a k-mesh, and lined up by the potential at its inner atoms. They are the bulk material's, and lack a thin layer's confinement, though a monolayer's are those of the lone sheet. A crystal's have r²SCAN's shift from spin–orbit coupling, which nothing else has, and a glass's lie in the tails of its bands. Against 10 measured activation energies of H₂'s reaction with dangling bonds and of the H's loss, with zero-point terms, HSE06 was 0.35 eV off on average (16% of their size). That missed our marks, but beat predicting no change between like cases. The others' mean misses were: HISS 0.36 eV (17%), r²SCAN 0.39 eV (18%). At the Si and Ge of a channel, its barriers counted from H₂ in the gas were on average 0.33 eV too low (21%), and its energies to free an H atom 0.48 eV too high (18%). Some of the measured barriers count from H₂ dissolved in the oxide, which could move that first error by 0.1 eV (6%) either way. Those are all in Si, SiGe, SiC or SiO₂, and no other material's, passivant's or step's energy was checked. r²SCAN's anharmonic X–H stretches were on average 2.6% from 12 measured ones, some of them on free surfaces. That failed our check, as it did no better between like cases than predicting no change. Against 10 measured levels of dangling bonds at Si and SiC under SiO₂, HSE06 was 0.58 eV off on average (28% of the gap). That failed our check, as it did no better between like cases than predicting no change. On Si its +1/0 levels were on average 0.31 eV too low (28%), and its 0/−1 levels 0.13 eV too high (12%). On SiC those of a C adatom over a second-layer C, which may not be the measured centre, were 2.01 eV too high (62%). On the hollow site, which was tried afterwards, its +1/0 level was 0.43 eV too low (13%), and its 0/−1 level 0.92 eV too high (28%). Against 46 measured levels of main-group defects in bulk crystals, placed in the middle of such stacks' channels, HSE06 gave a value for 43, and was 0.13 eV off on average (7% of the gap). That missed our marks, but beat predicting no change between like cases. Against 24 measured levels of transition metals placed likewise, HSE06 was 0.18 eV off on average (13% of the gap). That passed our check. Against 9 measured levels in insulators, which are less surely assigned, HSE06 gave a value for 7, and was 0.54 eV off on average (8% of the insulator's calculated gap), mostly too low. That missed our marks, but beat predicting no change between like cases. Against 36 measured valence offsets at insulators, HSE06 was 0.73 eV off on average (36% of their size), mostly too low. That missed our marks, but beat predicting no change between like cases. HSE06's isotropic hyperfine couplings were a median of 22% from 9 measured ones. That missed our marks, but beat predicting no change between like cases."], "members": [{"member": "2 H", "note": "In HSE06's charge +5 the passivant has left the vacancy's neighbours, and bonds only to O162 and N129. The stack's own O152 lies within 1.2 Å of the vacant site, so that charge's energies and levels aren't those of an open vacancy. In HSE06's charge +4 the passivant has left the vacancy's neighbours, and bonds only to O162 and N129. The stack's own O152 lies within 1.2 Å of the vacant site, so that charge's energies and levels aren't those of an open vacancy. Bare: In HSE06's charge +3, +2 and +1 a neighbouring O has moved into the vacant site and left its own, which makes another defect. So a level between such a charge and another joins two different defects. Bare: In HSE06 these atoms have left their sites in the clean stack, by up to 2.6 Å: in charge +3, O217; in charge +2, O158 and O217. The energies and levels of such a charge include that rearrangement. Bare: In HSE06's charge +2 the stack has rebonded well beyond the defect, and an atom over 5 Å away has moved by over 1 Å. Its energy and levels include that rearrangement. With the passivant: In HSE06's charge +5, +4 and +3 a neighbouring O has moved into the vacant site and left its own, which makes another defect. So a level between such a charge and another joins two different defects. With the passivant: In HSE06 these atoms have left their sites in the clean stack, by up to 2.7 Å: in charge +5, O217; in charge +4 and +3, O158 and O217. The energies and levels of such a charge include that rearrangement. With the passivant: In charge −1 the atoms ended in different forms in HSE06 and r²SCAN, so part of their difference is one of structure.", "HSE06": 3.1, "HISS": 3.59, "r²SCAN": 2.61}, {"member": "O", "note": "Bare: In HSE06's charge +3, +2 and +1 a neighbouring O has moved into the vacant site and left its own, which makes another defect. So a level between such a charge and another joins two different defects. Bare: In HSE06 these atoms have left their sites in the clean stack, by up to 2.6 Å: in charge +3, O217; in charge +2, O158 and O217. The energies and levels of such a charge include that rearrangement. Bare: In HSE06's charge +2 the stack has rebonded well beyond the defect, and an atom over 5 Å away has moved by over 1 Å. Its energy and levels include that rearrangement.", "HSE06": 3.58, "HISS": 4.12, "TASK": 3.27}]}, {"quantity": "the level 0/−1 with the passivant, in eV over the valence edge of GaN", "methods_and_checks": ["Plane-wave PAW DFT, with waves that fade out about a cutoff of 510 eV and end at 561, the one k-point (¼, ¼, ¼) and 0.01 eV of Gaussian smearing. The meta-GGA r²SCAN and the screened hybrid HSE06 each relaxed all the atoms, at a fixed lattice. The learned potential PET-MAD proposed the forms. Each defect is in its lowest held charge, and a group such as OH is whole unless a note says otherwise. A layer's band edges are calculated apart, in the same functional on a k-mesh, and lined up by the potential at its inner atoms. They are the bulk material's, and lack a thin layer's confinement, though a monolayer's are those of the lone sheet. A crystal's have r²SCAN's shift from spin–orbit coupling, which nothing else has, and a glass's lie in the tails of its bands. Against 10 measured activation energies of H₂'s reaction with dangling bonds and of the H's loss, with zero-point terms, HSE06 was 0.35 eV off on average (16% of their size). That missed our marks, but beat predicting no change between like cases. The others' mean misses were: HISS 0.36 eV (17%), r²SCAN 0.39 eV (18%). At the Si and Ge of a channel, its barriers counted from H₂ in the gas were on average 0.33 eV too low (21%), and its energies to free an H atom 0.48 eV too high (18%). Some of the measured barriers count from H₂ dissolved in the oxide, which could move that first error by 0.1 eV (6%) either way. Those are all in Si, SiGe, SiC or SiO₂, and no other material's, passivant's or step's energy was checked. r²SCAN's anharmonic X–H stretches were on average 2.6% from 12 measured ones, some of them on free surfaces. That failed our check, as it did no better between like cases than predicting no change. Against 10 measured levels of dangling bonds at Si and SiC under SiO₂, HSE06 was 0.58 eV off on average (28% of the gap). That failed our check, as it did no better between like cases than predicting no change. On Si its +1/0 levels were on average 0.31 eV too low (28%), and its 0/−1 levels 0.13 eV too high (12%). On SiC those of a C adatom over a second-layer C, which may not be the measured centre, were 2.01 eV too high (62%). On the hollow site, which was tried afterwards, its +1/0 level was 0.43 eV too low (13%), and its 0/−1 level 0.92 eV too high (28%). Against 46 measured levels of main-group defects in bulk crystals, placed in the middle of such stacks' channels, HSE06 gave a value for 43, and was 0.13 eV off on average (7% of the gap). That missed our marks, but beat predicting no change between like cases. Against 24 measured levels of transition metals placed likewise, HSE06 was 0.18 eV off on average (13% of the gap). That passed our check. Against 9 measured levels in insulators, which are less surely assigned, HSE06 gave a value for 7, and was 0.54 eV off on average (8% of the insulator's calculated gap), mostly too low. That missed our marks, but beat predicting no change between like cases. Against 36 measured valence offsets at insulators, HSE06 was 0.73 eV off on average (36% of their size), mostly too low. That missed our marks, but beat predicting no change between like cases. HSE06's isotropic hyperfine couplings were a median of 22% from 9 measured ones. That missed our marks, but beat predicting no change between like cases."], "members": [{"member": "2 H", "note": "In HSE06 these two charges are never the lowest together. In HSE06's charge +5 the passivant has left the vacancy's neighbours, and bonds only to O162 and N129. The stack's own O152 lies within 1.2 Å of the vacant site, so that charge's energies and levels aren't those of an open vacancy. In HSE06's charge +4 the passivant has left the vacancy's neighbours, and bonds only to O162 and N129. The stack's own O152 lies within 1.2 Å of the vacant site, so that charge's energies and levels aren't those of an open vacancy. Bare: In HSE06's charge +3, +2 and +1 a neighbouring O has moved into the vacant site and left its own, which makes another defect. So a level between such a charge and another joins two different defects. Bare: In HSE06 these atoms have left their sites in the clean stack, by up to 2.6 Å: in charge +3, O217; in charge +2, O158 and O217. The energies and levels of such a charge include that rearrangement. Bare: In HSE06's charge +2 the stack has rebonded well beyond the defect, and an atom over 5 Å away has moved by over 1 Å. Its energy and levels include that rearrangement. With the passivant: In HSE06's charge +5, +4 and +3 a neighbouring O has moved into the vacant site and left its own, which makes another defect. So a level between such a charge and another joins two different defects. With the passivant: In HSE06 these atoms have left their sites in the clean stack, by up to 2.7 Å: in charge +5, O217; in charge +4 and +3, O158 and O217. The energies and levels of such a charge include that rearrangement. With the passivant: In charge −1 the atoms ended in different forms in HSE06 and r²SCAN, so part of their difference is one of structure.", "HSE06": 3.05, "HISS": 3.49, "TASK": 2.61, "r²SCAN": 2.7}, {"member": "H", "note": "In HSE06's charge +4 the passivant has left the vacancy's neighbours, and bonds only to O162. The stack's own O152 lies within 1.2 Å of the vacant site, so that charge's energies and levels aren't those of an open vacancy. In HSE06's charge +3 the passivant has left the vacancy's neighbours, and bonds only to O162 and O158. The stack's own O155 lies within 1.2 Å of the vacant site, so that charge's energies and levels aren't those of an open vacancy. In HSE06's charge +2 the passivant has left the vacancy's neighbours, and bonds only to O158 and O162. The stack's own O155 lies within 1.2 Å of the vacant site, so that charge's energies and levels aren't those of an open vacancy. In HSE06's charge +1 the passivant has left the vacancy's neighbours, and bonds only to N125. That charge's energies and levels are those of the open vacancy with the passivant beside it. In HSE06's charge 0 the passivant has left the vacancy's neighbours, and bonds only to N125. That charge's energies and levels are those of the open vacancy with the passivant beside it. Bare: In HSE06's charge +3, +2 and +1 a neighbouring O has moved into the vacant site and left its own, which makes another defect. So a level between such a charge and another joins two different defects. Bare: In HSE06 these atoms have left their sites in the clean stack, by up to 2.6 Å: in charge +3, O217; in charge +2, O158 and O217. The energies and levels of such a charge include that rearrangement. Bare: In HSE06's charge +2 the stack has rebonded well beyond the defect, and an atom over 5 Å away has moved by over 1 Å. Its energy and levels include that rearrangement. With the passivant: In HSE06 these atoms have left their sites in the clean stack, by up to 3.3 Å: in charge +4, O217; in charge +3 and +2, O155; in charge −1 and −2, H276. The energies and levels of such a charge include that rearrangement. With the passivant: In charge +1 and 0 the atoms ended in different forms in HSE06 and r²SCAN, so part of their difference is one of structure. With the passivant: In HSE06's charge +2 the stack has rebonded well beyond the defect, and an atom over 5 Å away has moved by over 1 Å. Its energy and levels include that rearrangement.", "HSE06": 3.65, "HISS": 4.23, "TASK": 3.06, "r²SCAN": 2.95}, {"member": "O", "note": "In HSE06 these two charges are never the lowest together. Bare: In HSE06's charge +3, +2 and +1 a neighbouring O has moved into the vacant site and left its own, which makes another defect. So a level between such a charge and another joins two different defects. Bare: In HSE06 these atoms have left their sites in the clean stack, by up to 2.6 Å: in charge +3, O217; in charge +2, O158 and O217. The energies and levels of such a charge include that rearrangement. Bare: In HSE06's charge +2 the stack has rebonded well beyond the defect, and an atom over 5 Å away has moved by over 1 Å. Its energy and levels include that rearrangement.", "HSE06": 3.47, "HISS": 3.99, "TASK": 3.14}], "agreement": {"margin": 0.05, "HISS against HSE06": {"on_each_member's_sign": {"agree": 3, "disagree": 0}, "on_each_pair's_order": {"agree": 3, "disagree": 0}, "mean_difference": 0.513, "mean_absolute_difference_as_percent_of_the_mean_size": 15.1, "mean_absolute_difference_in_changes_between_members_as_percent_of_their_mean_size": 23.3}, "TASK against HSE06": {"on_each_member's_sign": {"agree": 3, "disagree": 0}, "on_each_pair's_order": {"agree": 2, "disagree": 1}, "mean_difference": -0.453, "mean_absolute_difference_as_percent_of_the_mean_size": 13.4, "mean_absolute_difference_in_changes_between_members_as_percent_of_their_mean_size": 43.3}, "r²SCAN against HSE06": {"on_each_member's_sign": {"agree": 2, "disagree": 0}, "on_each_pair's_order": {"agree": 1, "disagree": 0}, "mean_difference": -0.525, "mean_absolute_difference_as_percent_of_the_mean_size": 15.7, "mean_absolute_difference_in_changes_between_members_as_percent_of_their_mean_size": 58.3}}}, {"quantity": "the level +2/0 with the passivant, in eV over the valence edge of GaN", "methods_and_checks": ["Plane-wave PAW DFT, with waves that fade out about a cutoff of 510 eV and end at 561, the one k-point (¼, ¼, ¼) and 0.01 eV of Gaussian smearing. The meta-GGA r²SCAN and the screened hybrid HSE06 each relaxed all the atoms, at a fixed lattice. The learned potential PET-MAD proposed the forms. Each defect is in its lowest held charge, and a group such as OH is whole unless a note says otherwise. A layer's band edges are calculated apart, in the same functional on a k-mesh, and lined up by the potential at its inner atoms. They are the bulk material's, and lack a thin layer's confinement, though a monolayer's are those of the lone sheet. A crystal's have r²SCAN's shift from spin–orbit coupling, which nothing else has, and a glass's lie in the tails of its bands. Against 10 measured activation energies of H₂'s reaction with dangling bonds and of the H's loss, with zero-point terms, HSE06 was 0.35 eV off on average (16% of their size). That missed our marks, but beat predicting no change between like cases. The others' mean misses were: HISS 0.36 eV (17%), r²SCAN 0.39 eV (18%). At the Si and Ge of a channel, its barriers counted from H₂ in the gas were on average 0.33 eV too low (21%), and its energies to free an H atom 0.48 eV too high (18%). Some of the measured barriers count from H₂ dissolved in the oxide, which could move that first error by 0.1 eV (6%) either way. Those are all in Si, SiGe, SiC or SiO₂, and no other material's, passivant's or step's energy was checked. r²SCAN's anharmonic X–H stretches were on average 2.6% from 12 measured ones, some of them on free surfaces. That failed our check, as it did no better between like cases than predicting no change. Against 10 measured levels of dangling bonds at Si and SiC under SiO₂, HSE06 was 0.58 eV off on average (28% of the gap). That failed our check, as it did no better between like cases than predicting no change. On Si its +1/0 levels were on average 0.31 eV too low (28%), and its 0/−1 levels 0.13 eV too high (12%). On SiC those of a C adatom over a second-layer C, which may not be the measured centre, were 2.01 eV too high (62%). On the hollow site, which was tried afterwards, its +1/0 level was 0.43 eV too low (13%), and its 0/−1 level 0.92 eV too high (28%). Against 46 measured levels of main-group defects in bulk crystals, placed in the middle of such stacks' channels, HSE06 gave a value for 43, and was 0.13 eV off on average (7% of the gap). That missed our marks, but beat predicting no change between like cases. Against 24 measured levels of transition metals placed likewise, HSE06 was 0.18 eV off on average (13% of the gap). That passed our check. Against 9 measured levels in insulators, which are less surely assigned, HSE06 gave a value for 7, and was 0.54 eV off on average (8% of the insulator's calculated gap), mostly too low. That missed our marks, but beat predicting no change between like cases. Against 36 measured valence offsets at insulators, HSE06 was 0.73 eV off on average (36% of their size), mostly too low. That missed our marks, but beat predicting no change between like cases. HSE06's isotropic hyperfine couplings were a median of 22% from 9 measured ones. That missed our marks, but beat predicting no change between like cases."], "members": [{"member": "F", "note": "Bare: In HSE06's charge +3, +2 and +1 a neighbouring O has moved into the vacant site and left its own, which makes another defect. So a level between such a charge and another joins two different defects. Bare: In HSE06 these atoms have left their sites in the clean stack, by up to 2.6 Å: in charge +3, O217; in charge +2, O158 and O217. The energies and levels of such a charge include that rearrangement. Bare: In HSE06's charge +2 the stack has rebonded well beyond the defect, and an atom over 5 Å away has moved by over 1 Å. Its energy and levels include that rearrangement.", "HSE06": 2.24, "HISS": 2.74, "TASK": 1.76}, {"member": "H", "note": "In HSE06's charge +4 the passivant has left the vacancy's neighbours, and bonds only to O162. The stack's own O152 lies within 1.2 Å of the vacant site, so that charge's energies and levels aren't those of an open vacancy. In HSE06's charge +3 the passivant has left the vacancy's neighbours, and bonds only to O162 and O158. The stack's own O155 lies within 1.2 Å of the vacant site, so that charge's energies and levels aren't those of an open vacancy. In HSE06's charge +2 the passivant has left the vacancy's neighbours, and bonds only to O158 and O162. The stack's own O155 lies within 1.2 Å of the vacant site, so that charge's energies and levels aren't those of an open vacancy. In HSE06's charge +1 the passivant has left the vacancy's neighbours, and bonds only to N125. That charge's energies and levels are those of the open vacancy with the passivant beside it. In HSE06's charge 0 the passivant has left the vacancy's neighbours, and bonds only to N125. That charge's energies and levels are those of the open vacancy with the passivant beside it. Bare: In HSE06's charge +3, +2 and +1 a neighbouring O has moved into the vacant site and left its own, which makes another defect. So a level between such a charge and another joins two different defects. Bare: In HSE06 these atoms have left their sites in the clean stack, by up to 2.6 Å: in charge +3, O217; in charge +2, O158 and O217. The energies and levels of such a charge include that rearrangement. Bare: In HSE06's charge +2 the stack has rebonded well beyond the defect, and an atom over 5 Å away has moved by over 1 Å. Its energy and levels include that rearrangement. With the passivant: In HSE06 these atoms have left their sites in the clean stack, by up to 3.3 Å: in charge +4, O217; in charge +3 and +2, O155; in charge −1 and −2, H276. The energies and levels of such a charge include that rearrangement. With the passivant: In charge +1 and 0 the atoms ended in different forms in HSE06 and r²SCAN, so part of their difference is one of structure. With the passivant: In HSE06's charge +2 the stack has rebonded well beyond the defect, and an atom over 5 Å away has moved by over 1 Å. Its energy and levels include that rearrangement.", "r²SCAN": 2.0}]}]}